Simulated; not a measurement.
{"reaction": "ZrF2Cl2 → ZrFCl2 + F", "what": "Loss of F from dichlorodifluorozirconium as a radical, in the gas", "about": "Each species is calculated as one uncharged molecule in vacuum, in its lowest form found, whatever its form in a real solid, liquid or vapour. Molecules are chosen to fill series, and some have never been made.", "series": ["Loss of F from MF2Cl2 as a radical, in the gas", "Loss of X from ZrCl2X2 as a radical, in the gas", "Loss of F from ZrF2Z2 as a radical, in the gas", "Loss of F from ZrFₙCl₄₋ₙ as a radical, in the gas"], "method": {"program": "The DFT code, in Gaussian basis sets, with all electrons and scalar relativity (X2C).", "structures": "Shapes, conformers and spins were searched with the learned potential OrbMol-v2. The lowest few of each spin were then relaxed in PBE0-D3(BJ), which also gave the harmonic vibrations. That used x2c-TZVPPall on C and H, and the energies' basis on other atoms.", "energies": "Single points on those structures, each with a search for lower electronic states, in x2c-TZVPPall (quadruple zeta from K on) with added diffuse functions, and with no counterpoise correction. Open shells are unrestricted, and so is a singlet where that lowers it. Each species has the spin that is lowest in ωB97M-V, which is the main method. ωB97M(2) is a double hybrid. Its second-order term can fail badly for a partly filled d shell, above all in the first row.", "CCSD(T)": "On restricted Hartree–Fock orbitals, in x2c-TZVPPall, plus MP2's change on going to x2c-QZVPPall with added diffuse functions. Hf to Hg instead have cc-pwCVTZ-PP and cc-pwCVQZ-PP, with core potentials. The valence is correlated, with any shells just under it, and the rest is frozen. It isn't extrapolated to a complete basis.", "thermal_terms": "An ideal gas at 1 bar, of rigid rotors with PBE0-D3(BJ)'s unscaled harmonic vibrations. The entropy of modes under about 100 cm⁻¹ is damped by Grimme's formula. Only one conformer counts, so entropies and free energies of floppy molecules are rough. All the methods share these terms, and the spin–orbit shift.", "charges_and_bond_orders": "Intrinsic charges and spin populations come from the DFT code's own form of intrinsic atomic orbitals, and bond orders are Wiberg–Mayer indices in similar orbitals.", "spin_orbit_coupling": "Its shift is that of self-consistent two-component PBE0, in a triple-zeta basis with spin–orbit core potentials on heavy atoms. A light degenerate radical has its first-order lowering instead, and a free F, Cl or Br atom has its hydride's shift plus that lowering (an atom's from the DFT code's built-in PBE atom)."}, "check_against_measurements": "This reaction counts as unchecked, as the check had too few cases like it. On 30 measured transition metals' bond enthalpies (nearly all to F, Cl or methyl, and none of them to Zr or Hf), ωB97M-V is off by a mean of 18 kJ/mol (4.8%), and passes the marks that were set beforehand.", "check_of_the_search": "Of 139 random reactions that were searched again, with 2.5 times the effort and other random starts, 0 of 263 species and 2 of 32 saddles came out over 4 kJ/mol lower. The largest fall in a barrier was 41 kJ/mol (13%). The reaction enthalpies moved by a mean of 0.1 kJ/mol (0.04%). That leaves out 1 whose repeat hadn't ended.", "products_less_reactants": {"enthalpy_at_298_K_kJ_per_mol": {"ωB97M-V": 635.8, "PBE0-D3(BJ)": 624.5, "r²SCAN-D4": 639.3, "ωB97M(2)": 634.0, "CCSD(T)": 633.8}, "agreement": "The 5 values agree on its sign. They span 15 kJ/mol, or 2% of ωB97M-V's.", "its_parts_kJ_per_mol": {"ωB97M-V electronic energy": 641.0, "spin–orbit shift": -1.8, "PBE0-D3(BJ) zero-point energy": -6.7, "heating to 298 K": 3.4}, "PBE0-D3(BJ)_entropy_at_298_K_J_per_mol_K": 141, "ωB97M-V_Gibbs_energy_at_1_bar_kJ_per_mol": {"298 K": 594, "500 K": 566, "700 K": 538}, "D3(BJ)_dispersion's_part_of_PBE0's_value_kJ_per_mol": 2.7}, "the_broken_bond_in_PBE0-D3(BJ)": {"ligand": "F", "distances_Å": {"Zr–F": 1.878}, "bond_order": 0.88, "relaxed_force_constant_N_per_m": 421, "ligand's_intrinsic_charge_e": -0.46, "ligand's_Bader_charge_e": -0.68, "electronic_energy_to_part_the_unrelaxed_fragments_kJ_per_mol": 651, "their_relaxation_afterwards_kJ_per_mol": {"the rest": -22, "the ligand": 0}}, "ceilings_on_the_rate": {"method": "A rough ceiling, as no path was searched: the equilibrium constant, times the rate at which the two products would rejoin if every collision of hard spheres 5 Å across did so, and at most kT/h. A barrier to rejoining, a change of spin or the need to line up makes the real rate lower, perhaps by powers of ten. It's the forward rate alone, in the high-pressure limit, so a small molecule at a reactor's pressure can be far slower, and a surface far faster. The rates aren't checked against measurements, and an error of 10 kJ/mol changes one 8-fold at 300 °C. The methods share their entropies, whose error can be tenfold too, and isn't in the spread.", "200 °C": {"log10_of_the_rate_per_s": {"ωB97M-V": -52.9, "PBE0-D3(BJ)": -51.6, "r²SCAN-D4": -53.3, "ωB97M(2)": -52.7, "CCSD(T)": -52.7}, "spread_across_methods_in_powers_of_ten": 1.6, "in_ωB97M-V": {"set_by": "the products' parting", "ΔH_kJ_per_mol": 636, "log10_of_the_prefactor_of_exp(−ΔH/RT)_per_s": 17.4}}, "300 °C": {"log10_of_the_rate_per_s": {"ωB97M-V": -40.7, "PBE0-D3(BJ)": -39.6, "r²SCAN-D4": -41.0, "ωB97M(2)": -40.5, "CCSD(T)": -40.5}, "spread_across_methods_in_powers_of_ten": 1.4, "in_ωB97M-V": {"set_by": "the products' parting", "ΔH_kJ_per_mol": 636, "log10_of_the_prefactor_of_exp(−ΔH/RT)_per_s": 17.3}}, "400 °C": {"log10_of_the_rate_per_s": {"ωB97M-V": -32.1, "PBE0-D3(BJ)": -31.2, "r²SCAN-D4": -32.4, "ωB97M(2)": -32.0, "CCSD(T)": -32.0}, "spread_across_methods_in_powers_of_ten": 1.2, "in_ωB97M-V": {"set_by": "the products' parting", "ΔH_kJ_per_mol": 636, "log10_of_the_prefactor_of_exp(−ΔH/RT)_per_s": 17.2}}}, "species": [{"species": "ZrF2Cl2", "name": "dichlorodifluorozirconium", "formula": "Cl2F2Zr", "spin": "singlet", "starts_relaxed": {"by the learned potential": 16, "by DFT, until clearly higher": 3}, "in_PBE0-D3(BJ)": {"bonds_to_the_centre": [{"ligand": "F", "count": 2, "distances_Å": {"Zr–F": 1.878}, "bond_order": 0.88, "relaxed_force_constant_N_per_m": 421, "ligand's_intrinsic_charge_e": -0.46}, {"ligand": "Cl", "count": 2, "distances_Å": {"Zr–Cl": 2.332}, "bond_order": 1.01, "relaxed_force_constant_N_per_m": 244, "ligand's_intrinsic_charge_e": -0.36}], "angles_degrees": {"Cl–Zr–Cl": [110], "Cl–Zr–F": [109, 110], "F–Zr–F": [109]}, "centre's_charge_e": {"intrinsic": 1.65, "Bader": 2.59}, "dipole_moment_D": 0.07, "highest_filled_level_eV": -9.78, "orbital_gap_eV": 7.57, "zero_point_energy_kJ_per_mol": 17.2, "entropy_at_298_K_J_per_mol_K": 359, "strongest_harmonic_infrared_bands_[cm⁻¹,km/mol]": [[125, 10], [153, 10], [400, 41], [427, 146], [686, 309]], "atoms_Å": "Zr 0.000 0.000 0.000; F -0.221 1.344 -1.293; F 0.970 0.710 1.443; Cl 1.182 -1.783 -0.929; Cl -2.092 -0.718 0.740"}}, {"species": "ZrFCl2", "name": "dichlorofluorozirconium", "formula": "Cl2FZr", "spin": "doublet", "⟨S²⟩_in_ωB97M-V": 0.751, "starts_relaxed": {"by the learned potential": 16, "by DFT, until clearly higher": 5}, "in_PBE0-D3(BJ)": {"bonds_to_the_centre": [{"ligand": "F", "count": 1, "distances_Å": {"Zr–F": 1.885}, "bond_order": 0.89, "relaxed_force_constant_N_per_m": 401, "ligand's_intrinsic_charge_e": -0.47}, {"ligand": "Cl", "count": 2, "distances_Å": {"Zr–Cl": 2.336}, "bond_order": 1.01, "relaxed_force_constant_N_per_m": 232, "ligand's_intrinsic_charge_e": -0.38}], "angles_degrees": {"Cl–Zr–Cl": [121], "Cl–Zr–F": [119]}, "centre's_charge_e": {"intrinsic": 1.24, "Bader": 2.01}, "centre's_intrinsic_spin_population": 1.04, "dipole_moment_D": 0.24, "highest_filled_level_eV": -6.16, "orbital_gap_eV": 3.61, "zero_point_energy_kJ_per_mol": 10.5, "entropy_at_298_K_J_per_mol_K": 341, "strongest_harmonic_infrared_bands_[cm⁻¹,km/mol]": [[135, 3], [375, 20], [424, 134], [670, 157]], "atoms_Å": "Zr 0.000 0.000 0.000; F -0.447 -0.084 -1.830; Cl 1.697 1.446 0.698; Cl -1.153 -1.345 1.523"}}, {"species": "F", "name": "fluorine atom", "formula": "F", "smiles": "[F]", "spin": "doublet", "⟨S²⟩_in_ωB97M-V": 0.752}], "run_times": ["search over shapes, conformers and spins, with the learned potential OrbMol-v2, 2 runs (4 to 5 atoms): 12 to 17 s each on 4 vCPUs (AMD EPYC).", "PBE0-D3(BJ) relaxations and vibrations, in the DFT code, 3 runs (1 to 5 atoms): 4 to 701 s each on 4 vCPUs (AMD EPYC).", "single points in four functionals, with PBE0's charges and bond orders, in the DFT code, 3 runs (1 to 5 atoms): 3 to 114 s each on 4 vCPUs (AMD EPYC).", "PBE0 single points without and with spin–orbit coupling, in the DFT code, 3 runs (2 to 5 atoms): 3 to 46 s each on 4 vCPUs (AMD EPYC).", "CCSD(T) in a triple-zeta basis, and MP2 in a quadruple-zeta one, in the DFT code, 2 runs (4 to 5 atoms): 39 to 93 s each on 8 vCPUs (AMD EPYC).", "CCSD(T) in a triple-zeta basis, and MP2 in a quadruple-zeta one, in the DFT code (1 atoms): 4 s on 4 vCPUs (AMD EPYC).", "PBE0-D3(BJ) single points of the two unrelaxed fragments, in the DFT code (4 atoms): 12 s on 4 vCPUs (AMD EPYC)."]}